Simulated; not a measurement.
{"series": "TaBr2*, on the clean faces of conductors", "what_changes": "the face", "about": "These values are gathered from the members' own records, and the series may have further members that aren't given here. A pair of members is compared in the methods that have both. The methods disagree on it if two put it in opposite orders, each by more than any stated margin, and it's otherwise too close to tell if one is within that margin. Signs are counted likewise. A percentage is null where the mean size is within the margin. Agreement between methods doesn't show that they're right.", "quantities": [{"quantity": "the energy of Ta(solid) + 2 HBr(g) → TaBr2* + H2(g), in eV", "methods_and_checks": ["Plane-wave PAW DFT. rev-vdW-DF2 made the structures and vibrations, from starts that learned potentials proposed, and r²SCAN+rVV10, optB88-vdW and RPBE are single points on those structures. optB88-vdW is close kin to rev-vdW-DF2, so their agreement shows little, and RPBE has no dispersion, so it binds large fragments too weakly. A star marks what is adsorbed. Each fragment is alone in its cell on a clean face, where a film that grows is crowded and rough. Energies are electronic, with no zero-point energy unless they say so. Against 9 binding energies of H, O and small molecules on Ru, Rh and Ir, derived from measurements, the mean absolute error was 0.33 eV (29% of the mean size) in rev-vdW-DF2, 0.49 (43%) in r²SCAN+rVV10, 0.33 (29%) in optB88-vdW and 0.29 (25%) in RPBE. In rev-vdW-DF2, all of them were too strong. RPBE's error is mostly that of NH₃ and two alkanes, which it binds too weakly or not at all. In rev-vdW-DF2, 7 differences between them of over 0.2 eV (0.61 on average) were 25% off, and 100% had the right sign. So rev-vdW-DF2 missed our pass mark (0.2 eV and 25%, with differences under 50% off and 85% right in sign). Trends between faces are barely tested. No measured case had a halogen, a precursor or a large ligand, or was on Mo or a compound. In all 26 whole reactions that were checked against tabulated enthalpies (of metal halides, carbonyls and RuO₄), all four methods put the way from the gaseous precursor to the film too far uphill, by a mean 1.6 to 1.9 eV a molecule (47% to 57% of the mean size). Their spread doesn't show this error, and how it's shared among the steps is unknown."], "members": [{"member": "Al₃Ta(110)", "rev-vdW-DF2": -2.41, "r²SCAN+rVV10": -2.5, "optB88-vdW": -2.59, "RPBE": -1.93}, {"member": "TaSi₂(10-12)", "rev-vdW-DF2": -3.12, "r²SCAN+rVV10": -3.36, "optB88-vdW": -3.19, "RPBE": -2.56}, {"member": "ε-TaN(10-11)", "rev-vdW-DF2": -3.65, "r²SCAN+rVV10": -3.93, "optB88-vdW": -3.83, "RPBE": -2.89}], "agreement": {"margin": 0.05, "all methods but RPBE": {"on_each_member's_sign": {"agree": 3, "disagree": 0}, "on_each_pair's_order": {"agree": 3, "disagree": 0}}, "all methods": {"on_each_member's_sign": {"agree": 3, "disagree": 0}, "on_each_pair's_order": {"agree": 3, "disagree": 0}}, "r²SCAN+rVV10 against rev-vdW-DF2": {"on_each_member's_sign": {"agree": 3, "disagree": 0}, "on_each_pair's_order": {"agree": 3, "disagree": 0}, "mean_difference": -0.203, "mean_absolute_difference_as_percent_of_the_mean_size": 6.6, "mean_absolute_difference_in_changes_between_members_as_percent_of_their_mean_size": 15.3}, "optB88-vdW against rev-vdW-DF2": {"on_each_member's_sign": {"agree": 3, "disagree": 0}, "on_each_pair's_order": {"agree": 3, "disagree": 0}, "mean_difference": -0.143, "mean_absolute_difference_as_percent_of_the_mean_size": 4.7, "mean_absolute_difference_in_changes_between_members_as_percent_of_their_mean_size": 8.9}, "RPBE against rev-vdW-DF2": {"on_each_member's_sign": {"agree": 3, "disagree": 0}, "on_each_pair's_order": {"agree": 3, "disagree": 0}, "mean_difference": 0.6, "mean_absolute_difference_as_percent_of_the_mean_size": 19.6, "mean_absolute_difference_in_changes_between_members_as_percent_of_their_mean_size": 22.6}}}]}